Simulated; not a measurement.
{"formula": "SrRu2Al2B", "space_group": "P4/mmm", "property": "relaxed structure and formation energy", "method": {"name": "r²SCAN", "program": "dft", "known_error": "On alloys and other crystals with few anions or none in our tests, it missed measured formation enthalpies by 0.05 eV per atom and volumes by 1.5% on average. Its competing phases and elements may have used any of our builds. Put on one zero, their energies agreed within 0.13 meV per atom in nine of ten, but about one magnetic run in fifty ended in another state."}, "notes": ["A learned potential took the relaxation's first steps, and DFT finished it. No distortion of lower symmetry was looked for, except any that an order of spins or orbitals brings, so the crystal may be unstable against one.", "The hull is built from a list of measured and predicted phases of these elements, in the same method. Most of those were relaxed by a learned potential and then loosely by DFT, which in a few left the potential's cell as it was.", "In our tests the cohesive energies of 22 transition metals missed by 0.4 eV per atom on average, and a compound carries its elements' errors in proportion.", "The states at the Fermi level are averaged over about 0.1 eV.", "Our list of phases has no other structure of this formula, so none was compared."], "values": {"formation_energy_eV_per_atom": -0.519, "energy_above_hull_meV_per_atom": 58, "cohesive_energy_eV_per_atom": 5.15, "band_gap_eV": 0.0, "states_at_fermi_level_per_eV_per_atom": 0.37, "unenhanced_sommerfeld_coefficient_mJ_per_K2_per_mol_of_atoms": 0.87, "density_g_per_cm3": 5.76, "volume_Å3_per_atom": 17.04, "magnetic_order": "none", "dimensions_of_bonding": 3, "is_polar": false, "nearest_neighbours_Å": {"Ru–B": 2.11, "Ru–Al": 2.54, "Sr–B": 2.87}, "neighbours": {"Sr": "2 B at 2.87 Å (180° apart), 8 Al at 3.32 Å and 8 Ru at 3.56 Å", "Ru": "2 B at 2.11 Å (180° apart), 4 Al at 2.54 Å, 4 Ru at 2.98 Å and 4 Sr at 3.56 Å", "Al": "4 Ru at 2.54 Å, 2 Al at 2.82 and 2.93 Å, 4 B at 3.30 Å and 4 Sr at 3.32 Å", "B": "4 Ru at 2.11 Å and 2 Sr at 2.87 Å [BRu₄Sr₂ octahedron]"}, "lowest_mixture_of_other_formulas": [{"formula": "RuAl", "space_group": "Pm-3m", "share_of_atoms": 0.667, "formation_energy_eV_per_atom": -0.712, "structure_is_from": "the Materials Project"}, {"formula": "SrB6", "space_group": "Pm-3m", "share_of_atoms": 0.194, "formation_energy_eV_per_atom": -0.527, "structure_is_from": "the Materials Project"}, {"formula": "Sr", "share_of_atoms": 0.139}], "energy_above_that_mixture_meV_per_atom": 58}, "structure": {"cell": {"a": 4.22, "c": 5.741}, "sites": [["Sr", "1a", 0, 0, 0], ["Ru", "2e", 0, 0.5, 0.5], ["Al", "2h", 0.5, 0.5, 0.2548], ["B", "1b", 0, 0, 0.5]], "relaxed_in": "r²SCAN", "before_relaxation": {"source": "a calculated one from the Alexandria database", "space_group": "P4/mmm", "cell": {"a": 4.237, "c": 5.764}, "sites": [["Sr", "1a", 0, 0, 0], ["Ru", "2e", 0, 0.5, 0.5], ["Al", "2h", 0.5, 0.5, 0.2512], ["B", "1b", 0, 0, 0.5]]}}, "notes_on_the_results": {"notes": ["The formation energy is relative to fcc Sr (ferromagnetic in r²SCAN, unlike the real metal; the moments lower that metal by about 8 meV per Sr atom), hcp Ru, fcc Al and α-rhombohedral B.", "No lower state came from starting with parallel or opposed spins."]}, "run_times": {"relaxation_and_ground_state": ["The learned potential PET-MAD, first guess at the structure, which DFT may not use (6 atoms): 12 s on 4 vCPUs (AMD EPYC).", "r²SCAN single point, 12 runs: from 5 s (6 atoms, 294 k-points, light settings) to 17 s (12 atoms, 147 k-points, spin-polarised, light settings) on 4 vCPUs (AMD EPYC), summing to 2.0 min.", "r²SCAN relaxation (6 atoms, 392 k-points, 5 steps): 11 s on 4 vCPUs (AMD EPYC).", "r²SCAN single point with band energies (6 atoms, 490 k-points, bands at 207 k-points): 12 s on 4 vCPUs (AMD EPYC).", "Together these used 11 vCPU-minutes."]}}